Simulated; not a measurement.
{"title": "Further dissociation, on bare Cu(111): first SiH₂Cl₂ dissociates at its bond to Cl; and in this step the fragment gives Cl to the face", "sort": "further dissociation", "process": "Steps of this sort occur in chemical vapour and atomic layer deposition. These molecules and this surface are one of many combinations that were calculated for comparison, and need not be a working process.", "equation": "SiH₂Cl* → SiH₂* + Cl*", "notation": "A star marks what is bound to the surface.", "surface": "bare Cu(111), carrying the product of SiH₂Cl₂ → SiH₂Cl* + Cl*. Its Si atom is bonded to three Cu of the face's own", "molecules": ["SiH₂Cl₂, dichlorosilane (DCS)"], "series": [{"series": "on several surfaces: first SiH₂Cl₂ dissociates at its bond to Cl; and in this step the fragment gives Cl to the face", "what_changes": "the surface", "here": "bare Cu(111)"}, {"series": "on bare Cu(111): SiH₂Cl₂ loses one Cl after another, the first as it arrives from the gas", "what_changes": "the number of ligands already lost", "here": 1}], "method": {"slab": "The slab was cut from the bulk crystal, with 4 atomic layers. The lowest 2 are held at the bulk's places. The cell has r²SCAN+rVV10's own lattice constants. For this record DFT relaxed all but the 32 held atoms of the slab's 69 (Cu₆₄SiH₂Cl₂), in a periodic cell of 10.07 by 10.07 Å at 120° (0.88 nm²) that is 22.5 Å high.", "dft": "Plane-wave PAW DFT in our DFT code, with a cutoff of 510 eV (around which the plane waves fade out), a 4×4 mesh of k-points shifted from Γ by 0.5 and 0.5 of a step, Gaussian smearing of 0.2 eV and a dipole correction. Structures were converged on r²SCAN+rVV10's own forces, to 0.03 eV/Å unless a doubt says otherwise, by our optimiser, in which a learned potential only chooses the next point. Each energy is then a single point with a search for lower electronic states, magnetic ones included. The values in rev-vdW-DF2 and RPBE are such single points on r²SCAN+rVV10's structures, and not those methods' own minima or saddles. RPBE has no dispersion term, so can put a state that dispersion binds, as it does a large adsorbed molecule, far too high. The values on a finer k-mesh are single points on the same structures.", "search": "Paths were searched with the potential PET-MAD (PET-MAD-S 1.6, learned from r²SCAN without spin), with D3(BJ) added. From 3 choices of reacting atoms it relaxed 193 poses with the bonds half made, tried to climb from 9 of them to saddles, and drove the bonds from 20 other starts, and found 27 paths, repeats included. The choices were of these sorts: towards a Cu atom bonded to one Cl, nine Cu and one Si; towards a Cu atom bonded to one Cl and nine Cu; towards a Cu atom bonded to nine Cu and one Si. A second learned potential made 131 further searches for saddles. 8 of the lowest paths were then tried in DFT. The record gives one that runs downhill from the gas if there is one, and otherwise the lowest, preferring those without side reactions. Each saddle has a negative curvature in DFT, and was followed down on both sides. A lower path, or another reaction altogether, may exist.", "zero_point_terms": "They are harmonic, from the vibrations of 8 atoms at and around the reacting bonds, with all the others held. Each is for r²SCAN+rVV10's own states, and needn't suit a method whose value is between others.", "warnings": "The optimiser's points go through the program's interface for dynamics, which can warn of a trajectory's energy whenever the search jumps to an unrelated structure. A real change of electronic state at a given structure shows against its single point, and is then listed as a doubt."}, "known_errors": ["This sort of step hasn't been checked against measurements. Where 17 of our saddles' energies from the gas were set against experiments, mostly for small molecules on silicon and metals, r²SCAN+rVV10 was off by 0.38 eV on average (70% of their mean size), and too low in 16. On the same structures the error was 0.30 eV (55%) in rev-vdW-DF2, 0.28 eV (51%) in RPBE.", "In 97 random steps of this kind, searched with one potential, a second search with twice the tries found a path more than 0.1 eV lower, or one with no barrier, in 16, where barriers averaged 0.9 eV. Three slower ones hadn't ended, and neither search can find a mechanism that wasn't among its routes.", "On our structures, mostly of non-metals, VASP's single points repeated 133 of r²SCAN+rVV10's barriers to 0.008 eV on average (1% of their mean size), and 159 reaction energies to 0.012 eV (1%). A finer k-mesh moved such values by under 0.01 eV on average (under 1%), and by 0.17 eV at most.", "Energies are electronic ones, extrapolated to no smearing, with no zero-point, thermal or entropy terms and no spin–orbit coupling. They hold for this slab and coverage, and the slab's size wasn't varied for this case."], "reacting_bonds": {"site_and_mechanism": "towards a Cu atom bonded to one Cl and nine Cu (as the search began, since a pair that it drew together doesn't meet on the path)", "bonds_to_break": ["Si65–Cl68"], "pairs_that_the_search_drew_together": ["Cl68–Cu61"]}, "outcome": "One saddle was found on the path.", "values": [{"quantity": "barrier", "definition": "The energy of the saddle less that of the surface before the step.", "eV": {"r²SCAN+rVV10": 0.29, "rev-vdW-DF2": 0.35, "RPBE": 0.53, "r²SCAN+rVV10 on a finer k-mesh": 0.3}, "agreement": "The slab's 2 methods with dispersion span 0.06 eV, or 21% of r²SCAN+rVV10's value.", "zero_point_term_to_add_eV": {"r²SCAN+rVV10": -0.03}}, {"quantity": "reverse barrier", "definition": "The energy of the saddle less that of the path's end.", "eV": {"r²SCAN+rVV10": 0.29, "rev-vdW-DF2": 0.18, "RPBE": 0.15, "r²SCAN+rVV10 on a finer k-mesh": 0.29}, "agreement": "The slab's 2 methods with dispersion span 0.11 eV, or 38% of r²SCAN+rVV10's value.", "zero_point_term_to_add_eV": {"r²SCAN+rVV10": 0.0}}, {"quantity": "reaction energy", "definition": "The energy of the path's end less that of the surface before the step. It's negative where the step releases energy. The product is the minimum in which this path ends, and may not be the lowest.", "eV": {"r²SCAN+rVV10": 0.0, "rev-vdW-DF2": 0.17, "RPBE": 0.38, "r²SCAN+rVV10 on a finer k-mesh": 0.01}, "agreement": "The slab's 2 methods with dispersion span 0.17 eV.", "zero_point_term_to_add_eV": {"r²SCAN+rVV10": -0.03}}], "rate_constants": {"about": "log₁₀ of rates in s⁻¹ over one saddle at one site, by harmonic transition-state theory. Each takes its method's energies, and r²SCAN+rVV10's quantum vibrations of the atoms that the zero-point terms cover, with those under 50 cm⁻¹ raised to that. The spread is that of the methods with dispersion. It isn't the whole error, since tunnelling, other paths, anharmonic motion and the other atoms' entropy are left out. None is given where a barrier is too low for the theory, or from a molecule that the method binds by under 3kT. They haven't been checked against measurements, and aren't rates of growth or etching.", "tables": [{"of": "From the surface before the step over the saddle.", "rates": [{"celsius": 100, "log10_per_second": {"r²SCAN+rVV10": 8.7, "rev-vdW-DF2": 7.9, "RPBE": 5.5}, "spread_in_decades": 0.8}, {"celsius": 200, "log10_per_second": {"r²SCAN+rVV10": 9.5, "rev-vdW-DF2": 8.9, "RPBE": 6.9}, "spread_in_decades": 0.6}, {"celsius": 300, "log10_per_second": {"r²SCAN+rVV10": 10.0, "rev-vdW-DF2": 9.5, "RPBE": 7.9}, "spread_in_decades": 0.5}, {"celsius": 400, "log10_per_second": {"r²SCAN+rVV10": 10.4, "rev-vdW-DF2": 9.9, "RPBE": 8.6}, "spread_in_decades": 0.5}]}, {"of": "Backwards from the path's end over the saddle.", "rates": [{"celsius": 100, "log10_per_second": {"r²SCAN+rVV10": 8.7, "rev-vdW-DF2": 10.2, "RPBE": 10.6}, "spread_in_decades": 1.5}, {"celsius": 200, "log10_per_second": {"r²SCAN+rVV10": 9.6, "rev-vdW-DF2": 10.7, "RPBE": 11.1}, "spread_in_decades": 1.1}, {"celsius": 300, "log10_per_second": {"r²SCAN+rVV10": 10.1, "rev-vdW-DF2": 11.1, "RPBE": 11.4}, "spread_in_decades": 1.0}, {"celsius": 400, "log10_per_second": {"r²SCAN+rVV10": 10.5, "rev-vdW-DF2": 11.3, "RPBE": 11.6}, "spread_in_decades": 0.8}]}]}, "notes": ["A separate search over sites and conformers found no product of this equation alone that lies more than 0.05 eV below this path's."], "states": {"about": "All of these are r²SCAN+rVV10's, unless a key names another method. An atom's number is its place in the cell, and a bonded neighbour is any atom within about 1.3 times the sum of the covalent radii, which at a saddle can be a mere contact. Energies count from the surface before the step, with any arriving gas far away. An imaginary wavenumber is from DFT's curvature along a direction that the optimiser's model gave, so its size is a lower limit. Stiff vibrations are the harmonic ones above 1300 cm⁻¹, of the atoms around the reacting bonds alone. A d band's centre is taken from 10 eV below the Fermi level to 5 eV above. The dipole is the whole cell's, and is positive where its positive end is on top.", "in_order": [{"state": "the surface before the step", "is": "a minimum", "energy_eV": 0.0, "lengths_Å": {"Si65–Cl68": 2.12, "Cl68–Cu61": 3.69}, "stiff_vibrations_per_cm": [1633, 2198], "bonded_neighbours_Å": {"Cu61": "Cl69 2.37, 9 Cu at 2.48 to 2.61", "Si65": "H67 1.48, H66 1.59, Cl68 2.12, Cu51 2.28, Cu55 2.37, Cu50 2.73", "Cl68": "Si65 2.12"}, "bader_charges_e": {"Cu61": 0.14, "Si65": 1.94, "Cl68": -0.75}, "work_function_eV": 4.96, "d_band_centres_from_the_fermi_level_eV": {"Cu61": -2.78}, "dipole_e_Å": 0.0}, {"state": "the path's start", "is": "a minimum", "energy_eV": 0.0, "lengths_Å": {"Si65–Cl68": 2.12, "Cl68–Cu61": 3.7}}, {"state": "the saddle", "is": "a saddle", "energy_eV": 0.29, "lengths_Å": {"Si65–Cl68": 2.64, "Cl68–Cu61": 3.54}, "imaginary_wavenumber_per_cm": 128, "stiff_vibrations_per_cm": [1688, 2204], "bonded_neighbours_Å": {"Cu61": "Cl69 2.36, 9 Cu at 2.48 to 2.58", "Si65": "H67 1.48, H66 1.58, Cu51 2.26, Cu55 2.33, Cu50 2.36, Cl68 2.64", "Cl68": "Cu49 2.50, Cu54 2.53, Cu50 2.56, Si65 2.64"}, "bader_charges_e": {"Cu61": 0.14, "Si65": 1.56, "Cl68": -0.57}, "work_function_eV": 4.82, "dipole_e_Å": 0.07, "other_bonds_since_the_reactants": "Cu49–Cl68 and Cu54–Cl68 formed"}, {"state": "the path's end", "is": "a minimum", "energy_eV": 0.0, "lengths_Å": {"Si65–Cl68": 4.03, "Cl68–Cu61": 3.41}, "stiff_vibrations_per_cm": [1625, 2192], "bonded_neighbours_Å": {"Cu61": "Cl69 2.32, 9 Cu at 2.46 to 2.58", "Si65": "H67 1.49, H66 1.60, Cu51 2.24, Cu56 2.29, Cu55 2.33", "Cl68": "Cu49 2.31, Cu54 2.38, Cu50 2.41"}, "bader_charges_e": {"Cu61": 0.16, "Si65": 1.41, "Cl68": -0.55}, "work_function_eV": 4.95, "dipole_e_Å": 0.01, "other_bonds_since_the_reactants": "Cu49–Cl68, Cu54–Cl68 and Cu56–Si65 formed, and Cu50–Si65 parted"}]}, "structures": {"about": "Positions in Å of the reacting groups and the atoms that hold them, with the vacuum along +z. The slab is periodic in its plane, so two bonded atoms may be printed a cell apart. The minima and saddles are r²SCAN+rVV10's.", "the path's start": "Cu49 5.05 -2.91 12.11; Cu50 3.76 -0.73 12.17; Cu51 2.48 1.47 12.16; Cu54 6.31 -0.74 12.11; Cu55 5.06 1.46 12.22; Cu56 3.72 3.64 12.10; Cu61 2.54 -2.89 12.17; Si65 3.64 1.20 14.10; H66 5.19 1.51 13.96; H67 3.29 2.07 15.25; Cl68 3.69 -0.73 14.95", "the saddle": "Cu49 5.04 -2.94 12.17; Cu50 3.71 -0.72 12.14; Cu51 2.47 1.46 12.17; Cu54 6.33 -0.73 12.16; Cu55 5.09 1.51 12.18; Cu56 3.72 3.63 12.12; Cu61 2.52 -2.90 12.15; Si65 3.72 0.81 13.93; H66 5.17 1.45 13.94; H67 3.38 0.80 15.37; Cl68 5.03 -1.46 14.20", "the path's end": "Cu49 5.05 -2.97 12.16; Cu50 3.73 -0.68 12.23; Cu51 2.43 1.43 12.11; Cu54 6.34 -0.72 12.18; Cu55 5.09 1.47 12.20; Cu56 3.73 3.68 12.13; Cu61 2.54 -2.89 12.14; Si65 3.62 2.18 13.86; H66 5.07 1.52 13.92; H67 3.35 2.31 15.31; Cl68 5.08 -1.57 14.00"}, "run_times": ["search for the lowest product with the learned potential PET-MAD and D3(BJ), 2 runs (69 atoms): 294 to 390 s each on 16 vCPUs (AMD EPYC).", "first guesses at the step's saddles with the learned potential PET-MAD and D3(BJ), 2 runs (69 atoms): 267 to 286 s each on 16 vCPUs (AMD EPYC).", "relaxations with a learned potential, and not DFT, 2 runs (69 atoms): 18 to 39 s each on one shared H100.", "checks of the proposed structures with the learned potential PET-MAD and D3(BJ), 3 runs (69 atoms): 17 to 121 s each on 8 vCPUs (AMD EPYC, Intel Xeon).", "r²SCAN+rVV10 relaxation in our DFT code, with the learned potential PET-MAD choosing the steps, 10 runs (64 to 69 atoms): 60 to 294 s each on 16 vCPUs (AMD EPYC, Intel Xeon).", "r²SCAN+rVV10 single point in our DFT code, with a search for lower electronic states, 13 runs (64 to 69 atoms): 388 to 1,948 s each on 16 vCPUs (AMD EPYC, Intel Xeon).", "r²SCAN+rVV10 relaxation of a molecule in our DFT code, with the learned potential PET-MAD choosing the steps (5 atoms): 16 s on 8 vCPUs (AMD EPYC).", "r²SCAN+rVV10 single point of a molecule in our DFT code, with a search for lower electronic states (5 atoms): 19 s on 8 vCPUs (AMD EPYC).", "search for the step's paths with the learned potential PET-MAD and D3(BJ) (69 atoms): 1,756 s on 16 vCPUs (AMD EPYC).", "searches for saddles and their ends with a learned potential, and not DFT, 3 runs (69 atoms): 8 to 16 s each on one shared H100.", "turning groups about their bonds, with no energies: 2 s on 4 vCPUs (AMD EPYC).", "r²SCAN+rVV10 search for saddles and their ends in our DFT code, with the learned potential PET-MAD choosing the steps (69 atoms): 2,866 s on 16 vCPUs (AMD EPYC).", "rev-vdW-DF2 single point in our DFT code, with a search for lower electronic states (69 atoms): 339 s on 16 vCPUs (Intel Xeon).", "RPBE single point in our DFT code, with a search for lower electronic states (69 atoms): 231 s on 16 vCPUs (AMD EPYC).", "r²SCAN+rVV10 single point in our DFT code, with a search for lower electronic states (69 atoms): 471 s on 32 vCPUs (AMD EPYC).", "rev-vdW-DF2 single points on 2 structures in our DFT code, with a search for lower electronic states (69 atoms): 1,306 s on 16 vCPUs (Intel Xeon).", "RPBE single points on 2 structures in our DFT code, with a search for lower electronic states (69 atoms): 630 s on 16 vCPUs (Intel Xeon 6975P-C).", "r²SCAN+rVV10 single points on 2 structures in our DFT code, with a search for lower electronic states (69 atoms): 1,260 s on 32 vCPUs (Intel Xeon).", "r²SCAN+rVV10 force constants by finite differences in our DFT code, 3 runs (69 atoms): 1,369 to 2,317 s each on 16 vCPUs (AMD EPYC, AMD EPYC 9755, Intel Xeon)."]}